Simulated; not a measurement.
{"formula": "BiCrNbO6", "space_group": "Cmm2", "property": "orbital make-up of the electronic states", "method": {"name": "r²SCAN+U (U = 1 eV on Cr), with Löwdin's projections of the states", "program": "our DFT code", "known_error": "In our tests on eleven compounds of Cr to Ni, VASP's U, which acts on other orbitals than our DFT code's, gave the d states 1 to 9 points more of the valence edge, in one made the lowest empty state another band's, and moved the d states' centre up by up to 0.4 eV and the anion's p down by up to 0.6 in the five where those were compared, while another choice of orbitals often changes a share by 10 to 60% of itself."}, "notes": ["Our DFT code projects the states on free atoms' orbitals, made orthogonal by Löwdin's method, and our own script averages over energy, so counts and shares are approximate.", "A shell's centre is the mean energy of the middle 80% of its filled states, over all its element's atoms, and its marks are the means around their 10% and 90% points. Its count includes its share of the bonds, so a formally empty shell has one too.", "What a shell has below the lowest energy that is counted, as in the 2s bands of N, O and F, is left out, so its count can be short.", "Energies are from the valence-band top, and states are counted down to −12 eV, or −17 for Bi 6s. A shell may have gaps between its marks, so its centre is a mean and needn't be a level. Weight in a distant band can pull a mark far out, and the centre too.", "The U lowers the filled states of the shell that it acts on and raises the empty ones, so these figures depend on its size.", "The shares of the highest filled and the lowest empty state are means over any states that are degenerate with them. Those within 0.3 eV can differ, since a flatter band nearby can outweigh that state.", "The rest of the states lies in shells that aren't named, such as most elements' outer s, or in no orbital, as between the atoms. Most metals' empty p shells aren't projected on, so their neighbours' counts and shares take in part of that weight.", "These states are calculated without spin–orbit coupling, which would split Bi 6p.", "The remaining notes are on the crystal's structure and ground state.", "In our tests on oxides, the gap in r²SCAN with a U missed measured ones by 0.5 eV on average, and was about as often too wide as too narrow.", "r²SCAN+U can choose the wrong magnetic order, or give one to a crystal that really has none."], "caution": "The crystal's structure or ground state is in some doubt; see the notes after the results.", "structure": {"cell": {"a": 6.701, "b": 6.844, "c": 9.562}, "sites": [["Bi", "2a", 0, 0, 0], ["Bi", "2b", 0, 0.5, 0.4867], ["Cr", "2a", 0, 0, 0.3298], ["Cr", "2b", 0, 0.5, 0.8172], ["Nb", "2a", 0, 0, 0.6621], ["Nb", "2b", 0, 0.5, 0.1525], ["O", "4d", 0.1841, 0, 0.4907], ["O", "4d", 0.2074, 0, 0.7953], ["O", "4d", 0.2098, 0, 0.1827], ["O", "4e", 0, 0.2958, 0.3191], ["O", "4e", 0, 0.3027, 0.6607], ["O", "4e", 0, 0.328, 0.9906]], "relaxed_in": "r²SCAN+U (U = 1 eV on Cr)", "starting_structure": "a calculated one from the Alexandria database"}, "values": {"filled_shells": {"Bi 6s": {"electrons_per_atom": 1.4, "centre_eV": -8.84, "lower_mark_eV": -10.3, "upper_mark_eV": -1.1}, "Bi 6p": {"electrons_per_atom": 1.1, "centre_eV": -5.21, "lower_mark_eV": -6.6, "upper_mark_eV": -2.6}, "Cr 3d": {"electrons_per_atom": 4.0, "centre_eV": -2.69, "lower_mark_eV": -5.5, "upper_mark_eV": -0.7}, "Nb 4d": {"electrons_per_atom": 2.5, "centre_eV": -4.81, "lower_mark_eV": -6.5, "upper_mark_eV": -2.2}, "O 2p": {"electrons_per_atom": 4.9, "centre_eV": -3.64, "lower_mark_eV": -6.0, "upper_mark_eV": -1.6}}, "shares_within_0.3_eV_of_the_valence_band_top_percent": {"O 2p": 54, "Cr 3d": 22, "Bi 6s": 12, "Nb 4d": 7, "Bi 6p": 2, "the rest": 3}, "shares_within_0.3_eV_of_the_conduction_band_bottom_percent": {"O 2p": 42, "Bi 6s": 26, "Nb 4d": 15, "Cr 3d": 9, "the rest": 8}, "shares_of_the_highest_filled_state_percent": {"O 2p": 58, "Cr 3d": 16, "Bi 6s": 14, "Nb 4d": 7, "Bi 6p": 2, "the rest": 3}, "shares_of_the_lowest_empty_state_percent": {"O 2p": 38, "Bi 6s": 26, "Nb 4d": 15, "Cr 3d": 11, "the rest": 9}}, "ground_state": {"method": "r²SCAN+U", "program": "our DFT code", "energy_above_hull_meV_per_atom": 120, "magnetic_order": "ferrimagnetic"}, "notes_on_the_results": {"notes": ["The remaining notes are on the crystal's structure and ground state.", "The crystal's relaxation began in space group P4_2nm with 18 atoms in the primitive cell, and didn't keep that symmetry.", "Its opposed Cr moments are equal, as in an antiferromagnet, and it counts as ferrimagnetic only because no symmetry relates their sites.", "Against the structure on which the magnetic orders were first compared, the lowest one's relaxation strains the crystal by up to 1.1% and shifts atoms by up to 0.15 Å.", "The electrons with a U may settle in several states, and this is the lowest that a search found in this cell."]}, "run_times": {"this_property": ["Our DFT code, r²SCAN+U single point with density of states (36 atoms, 75 k-points, 432-point k-mesh for the density of states, spin-polarised): 6.3 min on 16 vCPUs (AMD EPYC)."]}}